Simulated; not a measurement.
{"series": "CO through openings in monolayer h-BN", "what_changes": "the opening", "about": "These values are gathered from the members' own records, and the series may have further members that aren't given here. A pair of members is compared in the methods that have both. The methods disagree on it if two put it in opposite orders, each by more than any stated margin, and it's otherwise too close to tell if one is within that margin. Signs are counted likewise. A percentage is null where the mean size is within the margin. Agreement between methods doesn't show that they're right.", "quantities": [{"quantity": "the highest saddle on the lowest way through that was found, over the free gas and the empty sheet (negative where it's no barrier to a molecule that comes from the gas), in eV", "methods_and_checks": ["Plane-wave PAW DFT in VASP 6.6.1, on a neutral, free-standing sheet. r²SCAN+rVV10 (in TaS₂ and NbS₂, rev-vdW-DF2) relaxed the minima and paths, which the learned potential PET-MAD-S 1.6 proposed, and the other functionals are single points at its structures. Energies are static, with no zero-point terms. This kind missed four of its five marks against measurements, in r²SCAN+rVV10, one of them only for want of two rates. The barriers out of bilayer silica's cage for Ar, Kr and Xe are 1% under, 11% over and 22% over those that we infer from release temperatures on Ru (Zhong et al., Adv. Funct. Mater. 29, 1806583), so their rise from Ar to Xe is 57% too steep. Ten wells on graphene are 19% deeper in all than values scaled from graphite's, and neon's twice as deep. Three wells' heights are within 4%. Of twelve measured limits on rates through perfect sheets, ten are met, and for two we have no rate. We found no measured barrier for a known vacancy, boundary or hole, so those are unchecked. The search can miss a lower path or minimum. Eight random cases were searched again, harder and from another seed: seven gave the same within 2 meV, and one a top 16% higher. In cells 1.8 times as large, three cases on graphene and h-BN had tops and wells within 7%. The other functionals are at the main one's lattice constant, so part of their spread is strain. In graphene and h-BN, RPBE gains about 0.8 eV for each Å by which the sheet's bonds lengthen in all, which can be most of a low barrier, and rev-vdW-DF2 a third of that. On the chalcogenides that turns the relaxations' noise into up to 0.01 eV, or all of helium's well. "], "members": [{"member": "a four-atom hole (one N and its three neighbours) whose 6 rim atoms are replaced by O", "note": "At the top the sheet's bonds are 0.18 Å shorter in all than when it is empty. By a fit across our cases, that alone raises RPBE+D3(0)'s value by about 0.1 eV, as the sheet isn't at its own lattice constant, so the spread here isn't that of the fully relaxed methods.", "r²SCAN+rVV10": 0.57, "HSE06+D3(BJ)": 0.7, "rev-vdW-DF2": 0.75, "RPBE+D3(0)": 0.94}, {"member": "a six-atom hole (one ring) whose 6 rim atoms each carry one H", "note": "At the top the sheet's bonds are 0.42 Å longer in all than when it is empty. By a fit across our cases, that alone lowers RPBE+D3(0)'s value by about 0.3 eV, as the sheet isn't at its own lattice constant, so the spread here isn't that of the fully relaxed methods.", "r²SCAN+rVV10": 1.3, "HSE06+D3(BJ)": 1.45, "rev-vdW-DF2": 1.26, "RPBE+D3(0)": 1.07}, {"member": "a triangular nine-atom hole (six B and three N) whose 9 rim atoms each carry one H", "note": "In r²SCAN+rVV10 the top lies under the free gas, so it's a barrier only to a molecule that has settled in a well. At the top the sheet's bonds are 0.08 Å longer in all than when it is empty. By a fit across our cases, that alone lowers RPBE+D3(0)'s value by about 0.1 eV, as the sheet isn't at its own lattice constant, so the spread here isn't that of the fully relaxed methods.", "r²SCAN+rVV10": -0.001, "HSE06+D3(BJ)": 0.039, "rev-vdW-DF2": 0.024, "RPBE+D3(0)": -0.051}, {"member": "a ten-atom hole (two fused rings) whose 8 rim atoms each carry one H", "note": "At the top the sheet's bonds are 0.36 Å longer in all than when it is empty. By a fit across our cases, that alone lowers RPBE+D3(0)'s value by about 0.3 eV, as the sheet isn't at its own lattice constant, so the spread here isn't that of the fully relaxed methods.", "r²SCAN+rVV10": 0.168, "HSE06+D3(BJ)": 0.281, "rev-vdW-DF2": 0.138, "RPBE+D3(0)": -0.036}, {"member": "a 13-atom hole (the three rings about one B) whose 9 rim atoms each carry one H", "note": "In r²SCAN+rVV10 the path's images show no hump of over 0.02 eV, so no saddle was climbed. At the sheet's middle they still lie 0.01 eV over the relaxed well, on the quicker settings, so a gas that has settled there may meet a barrier of about that size."}, {"member": "a 16-atom hole (four rings, fused as in pyrene) whose 10 rim atoms each carry one H", "note": "In r²SCAN+rVV10 the top lies under the free gas, so it's a barrier only to a molecule that has settled in a well. At the top the sheet's bonds are 0.16 Å longer in all than when it is empty. By a fit across our cases, that alone lowers RPBE+D3(0)'s value by about 0.1 eV, as the sheet isn't at its own lattice constant, so the spread here isn't that of the fully relaxed methods.", "r²SCAN+rVV10": -0.109, "HSE06+D3(BJ)": -0.082, "rev-vdW-DF2": -0.134, "RPBE+D3(0)": -0.225}, {"member": "a triangular 16-atom hole (ten B and six N) whose 12 rim atoms are replaced by O", "note": "In r²SCAN+rVV10 the path's images show no hump of over 0.02 eV, so no saddle was climbed."}], "agreement": {"margin": 0.05, "all methods": {"on_each_member's_sign": {"agree": 3, "disagree": 0, "too_close_to_tell": 2}, "on_each_pair's_order": {"agree": 9, "disagree": 0, "too_close_to_tell": 1}}, "HSE06+D3(BJ) against r²SCAN+rVV10": {"on_each_member's_sign": {"agree": 4, "disagree": 0, "too_close_to_tell": 1}, "on_each_pair's_order": {"agree": 10, "disagree": 0}, "mean_difference": 0.092, "mean_absolute_difference_as_percent_of_the_mean_size": 21.4, "mean_absolute_difference_in_changes_between_members_as_percent_of_their_mean_size": 9.9}, "rev-vdW-DF2 against r²SCAN+rVV10": {"on_each_member's_sign": {"agree": 4, "disagree": 0, "too_close_to_tell": 1}, "on_each_pair's_order": {"agree": 10, "disagree": 0}, "mean_difference": 0.022, "mean_absolute_difference_as_percent_of_the_mean_size": 14.0, "mean_absolute_difference_in_changes_between_members_as_percent_of_their_mean_size": 14.6}, "RPBE+D3(0) against r²SCAN+rVV10": {"on_each_member's_sign": {"agree": 3, "disagree": 0, "too_close_to_tell": 2}, "on_each_pair's_order": {"agree": 9, "disagree": 0, "too_close_to_tell": 1}, "mean_difference": -0.046, "mean_absolute_difference_as_percent_of_the_mean_size": 45.2, "mean_absolute_difference_in_changes_between_members_as_percent_of_their_mean_size": 40.0}}}, {"quantity": "the lowest unbonded minimum that was found at the opening before any hump of the way through, from above, over the free gas and the empty sheet (negative where it binds), in eV", "methods_and_checks": ["Plane-wave PAW DFT in VASP 6.6.1, on a neutral, free-standing sheet. r²SCAN+rVV10 (in TaS₂ and NbS₂, rev-vdW-DF2) relaxed the minima and paths, which the learned potential PET-MAD-S 1.6 proposed, and the other functionals are single points at its structures. Energies are static, with no zero-point terms. This kind missed four of its five marks against measurements, in r²SCAN+rVV10, one of them only for want of two rates. The barriers out of bilayer silica's cage for Ar, Kr and Xe are 1% under, 11% over and 22% over those that we infer from release temperatures on Ru (Zhong et al., Adv. Funct. Mater. 29, 1806583), so their rise from Ar to Xe is 57% too steep. Ten wells on graphene are 19% deeper in all than values scaled from graphite's, and neon's twice as deep. Three wells' heights are within 4%. Of twelve measured limits on rates through perfect sheets, ten are met, and for two we have no rate. We found no measured barrier for a known vacancy, boundary or hole, so those are unchecked. The search can miss a lower path or minimum. Eight random cases were searched again, harder and from another seed: seven gave the same within 2 meV, and one a top 16% higher. In cells 1.8 times as large, three cases on graphene and h-BN had tops and wells within 7%. The other functionals are at the main one's lattice constant, so part of their spread is strain. In graphene and h-BN, RPBE gains about 0.8 eV for each Å by which the sheet's bonds lengthen in all, which can be most of a low barrier, and rev-vdW-DF2 a third of that. On the chalcogenides that turns the relaxations' noise into up to 0.01 eV, or all of helium's well. "], "members": [{"member": "a four-atom hole (one N and its three neighbours) whose 6 rim atoms are replaced by O", "r²SCAN+rVV10": -0.17, "HSE06+D3(BJ)": -0.156, "rev-vdW-DF2": -0.156, "RPBE+D3(0)": -0.15}, {"member": "a six-atom hole (one ring) whose 6 rim atoms each carry one H", "r²SCAN+rVV10": -0.128, "HSE06+D3(BJ)": -0.11, "rev-vdW-DF2": -0.115, "RPBE+D3(0)": -0.134}, {"member": "a triangular nine-atom hole (six B and three N) whose 9 rim atoms each carry one H", "r²SCAN+rVV10": -0.185, "HSE06+D3(BJ)": -0.194, "rev-vdW-DF2": -0.177, "RPBE+D3(0)": -0.202}, {"member": "a ten-atom hole (two fused rings) whose 8 rim atoms each carry one H", "r²SCAN+rVV10": -0.14, "HSE06+D3(BJ)": -0.148, "rev-vdW-DF2": -0.13, "RPBE+D3(0)": -0.148}, {"member": "a 13-atom hole (the three rings about one B) whose 9 rim atoms each carry one H", "r²SCAN+rVV10": -0.15, "HSE06+D3(BJ)": -0.15, "rev-vdW-DF2": -0.142, "RPBE+D3(0)": -0.201}, {"member": "a 16-atom hole (four rings, fused as in pyrene) whose 10 rim atoms each carry one H", "r²SCAN+rVV10": -0.142, "HSE06+D3(BJ)": -0.129, "rev-vdW-DF2": -0.149, "RPBE+D3(0)": -0.218}, {"member": "a triangular 16-atom hole (ten B and six N) whose 12 rim atoms are replaced by O", "r²SCAN+rVV10": -0.127, "HSE06+D3(BJ)": -0.11, "rev-vdW-DF2": -0.12, "RPBE+D3(0)": -0.124}], "agreement": {"margin": 0.02, "all methods": {"on_each_member's_sign": {"agree": 7, "disagree": 0}, "on_each_pair's_order": {"agree": 6, "disagree": 1, "too_close_to_tell": 14}}, "HSE06+D3(BJ) against r²SCAN+rVV10": {"on_each_member's_sign": {"agree": 7, "disagree": 0}, "on_each_pair's_order": {"agree": 10, "disagree": 0, "too_close_to_tell": 11}, "mean_difference": 0.00643, "mean_absolute_difference_as_percent_of_the_mean_size": 7.6, "mean_absolute_difference_in_changes_between_members_as_percent_of_their_mean_size": 54.1}, "rev-vdW-DF2 against r²SCAN+rVV10": {"on_each_member's_sign": {"agree": 7, "disagree": 0}, "on_each_pair's_order": {"agree": 10, "disagree": 0, "too_close_to_tell": 11}, "mean_difference": 0.00757, "mean_absolute_difference_as_percent_of_the_mean_size": 6.4, "mean_absolute_difference_in_changes_between_members_as_percent_of_their_mean_size": 28.7}, "RPBE+D3(0) against r²SCAN+rVV10": {"on_each_member's_sign": {"agree": 7, "disagree": 0}, "on_each_pair's_order": {"agree": 6, "disagree": 1, "too_close_to_tell": 14}, "mean_difference": -0.0193, "mean_absolute_difference_as_percent_of_the_mean_size": 17.4, "mean_absolute_difference_in_changes_between_members_as_percent_of_their_mean_size": 151.9}}}]}